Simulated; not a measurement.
{"formula": "Na4ScRh3O8", "space_group": "R-3m", "property": "orbital make-up of the electronic states", "method": {"name": "r²SCAN, with Löwdin's projections of the states", "program": "our DFT code", "known_error": "In our tests on 61 crystals, our DFT code and VASP agreed within 0.05 eV on a centre and 1 point on a share nine times in ten, but another choice of orbitals often changes a share by 10 to 60% of itself, and typically moves a centre by 0.1 eV, or by 0.3 for an early metal's d and 0.7 for a metal's p."}, "notes": ["Our DFT code projects the states on free atoms' orbitals, made orthogonal by Löwdin's method, and our own script averages over energy, so counts and shares are approximate.", "A shell's centre is the mean energy of the middle 80% of its filled states, over all its element's atoms, and its marks are the means around their 10% and 90% points. Its count includes its share of the bonds, so a formally empty shell has one too.", "What a shell has below the lowest energy that is counted, as in the 2s bands of N, O and F, is left out, so its count can be short.", "Energies are from the valence-band top, and states are counted down to −12 eV. A shell may have gaps between its marks, so its centre is a mean and needn't be a level. Weight in a distant band can pull a mark far out, and the centre too.", "The shares of the highest filled and the lowest empty state are means over any states that are degenerate with them. Those within 0.3 eV can differ, since a flatter band nearby can outweigh that state.", "The rest of the states lies in shells that aren't named, such as most elements' outer s, or in no orbital, as between the atoms. Most metals' empty p shells aren't projected on, so their neighbours' counts and shares take in part of that weight.", "The d shell of Sc is wide enough to take in part of the neighbours' states, so its weight in the filled states can be too high.", "The remaining notes are on the crystal's structure and ground state.", "In our tests on compounds of Rh, Ir, Pd, Pt or Au with oxygen or a halogen, the gap in r²SCAN was typically 30 to 50% narrower than HSE06's, which may itself be too wide."], "values": {"filled_shells": {"Sc 3d": {"electrons_per_atom": 1.2, "centre_eV": -4.34, "lower_mark_eV": -6.0, "upper_mark_eV": -1.9}, "Rh 4d": {"electrons_per_atom": 7.4, "centre_eV": -2.43, "lower_mark_eV": -5.9, "upper_mark_eV": -0.4}, "O 2p": {"electrons_per_atom": 5.0, "centre_eV": -4.14, "lower_mark_eV": -6.0, "upper_mark_eV": -1.6}}, "shares_within_0.3_eV_of_the_valence_band_top_percent": {"Rh 4d": 62, "O 2p": 35, "the rest": 3}, "shares_within_0.3_eV_of_the_conduction_band_bottom_percent": {"Rh 4d": 59, "O 2p": 22, "Sc 3d": 2, "the rest": 17}, "shares_of_the_highest_filled_state_percent": {"Rh 4d": 59, "O 2p": 40, "the rest": 1}, "shares_of_the_lowest_empty_state_percent": {"Rh 4d": 59, "O 2p": 18, "the rest": 23}}, "structure": {"cell": {"a": 6.176, "c": 15.848}, "sites": [["Na", "3a", 0, 0, 0], ["Na", "9e", 0.5, 0, 0], ["Sc", "3b", 0, 0, 0.5], ["Rh", "9d", 0.5, 0, 0.5], ["O", "6c", 0, 0, 0.2321], ["O", "18h", 0.1648, 0.8352, 0.0967]], "relaxed_in": "r²SCAN", "starting_structure": "a calculated one from the Alexandria database"}, "ground_state": {"method": "r²SCAN", "program": "our DFT code", "energy_above_hull_meV_per_atom": 10, "magnetic_order": "none"}, "run_times": {"this_property": ["Our DFT code, r²SCAN single point with density of states (16 atoms, 5×5×5 k-mesh, 11×11×11 k-mesh for the density of states): 16 s on 16 vCPUs (Intel Xeon)."]}}